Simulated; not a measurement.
{"formula": "FeCrSe4", "space_group": "C2/m", "property": "magnetic moments under pressure", "method": {"name": "r²SCAN+rVV10, from cells of slightly less and more volume with the shape and atoms relaxed, at 0 K", "program": "dft", "known_error": "In our tests of r²SCAN on three strongly magnetic metals, the net moment's fall with pressure was within 12% of the measured one in two of them, but three times too small in YFe₂, and in 29 crystals whose d ln m/d ln V was 1 or more, another meta-GGA found no magnetic order in half, and typically differed by a factor of two in the rest."}, "notes": ["Its molecules, chains or layers are only weakly bound to one another, so the modulus, and any slope per GPa, is rough.", "The remaining notes are on the crystal's structure and ground state.", "Without a U, r²SCAN+rVV10 can turn an insulating sulfide or selenide with moments into a metal, as r²SCAN did GaV₄S₈ in our tests, though most such metals had no gap in HSE06 either.", "r²SCAN+rVV10 can give a metal moments that are too large, or that the real one lacks, and can choose the wrong order."], "values": {"log_moment_slope_with_log_volume": 0.35, "hydrostatic_bulk_modulus_GPa": 34.0}, "structure": {"cell": {"a": 11.394, "b": 7.092, "c": 8.145, "beta": 133.09}, "sites": [["Fe", "4i", 0.2367, 0, 0.4822], ["Cr", "4g", 0, 0.246, 0], ["Se", "4i", 0.0494, 0, 0.8339], ["Se", "4i", 0.468, 0, 0.1778], ["Se", "8j", 0.2087, 0.2493, 0.6594]], "relaxed_in": "r²SCAN+rVV10", "starting_structure": "a calculated one from the Alexandria database"}, "ground_state": {"method": "r²SCAN+rVV10", "program": "dft", "energy_above_hull_meV_per_atom": 46, "magnetic_order": "antiferromagnetic"}, "notes_on_the_results": {"notes": ["With 2% less and more volume (steps of 0.02 in ln V), and the shape and atoms relaxed, in the same magnetic order, the pressure changes by +0.76 and −0.60 GPa, which is a bulk modulus of 34.0 GPa. Each 1% of volume changes a by 0.87%, b by 0.02% and c by 0.50%, and the angles too.", "The integral of the spin density's size, which is 1.05 μB per atom, changes by −0.75% when squeezed and by +0.65% when stretched, so d ln m/d ln V is 0.35.", "The remaining notes are on the crystal's structure and ground state.", "The crystal's relaxation began in space group P2/m with 6 atoms in the primitive cell, and didn't keep that symmetry."]}, "run_times": {"this_property": ["r²SCAN+rVV10 relaxation in a fixed cell, 9 runs (24 atoms, 180 k-points, spin-polarised): from 93 s (2 steps) to 6.0 min (6 steps) on 16 vCPUs (Intel Xeon), summing to 30 min."]}}